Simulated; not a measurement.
{"formula": "PtGe", "space_group": "Pnma", "property": "pair of antisites", "of": {"defect": "Ge and Pt on each other's sites", "charge": 0}, "method": {"name": "r²SCAN supercell, relaxed in a fixed cell", "program": "dft", "known_error": "It wasn't checked against measurement; in seven tests a larger cell changed it by up to 0.34 eV, and may change it by more where the two atoms aren't neighbours or leave their sites."}, "notes": ["Two nearby atoms of unlike elements, from among Ge and Pt, were exchanged in a supercell of 64 atoms that repeats every 11.2 Å, and all atoms were relaxed in the fixed cell.", "The values leave out spin–orbit coupling."], "values": {"energy_to_exchange_two_nearby_atoms_eV": 2.38}, "structure": {"cell": {"a": 5.777, "b": 3.712, "c": 6.125}, "sites": [["Pt", "4c", 0.003, 0.25, 0.1935], ["Ge", "4c", 0.3131, 0.25, 0.9129]], "relaxed_in": "r²SCAN", "starting_structure": "a measured one from the Crystallography Open Database"}, "ground_state": {"method": "r²SCAN", "program": "dft", "energy_above_hull_meV_per_atom": 0, "magnetic_order": "none"}, "notes_on_the_results": {"notes": ["The cheapest pair is Ge–Pt (2.48 Å), whose exchange takes 2.38 eV.", "The mean distance to the atoms that were nearest to each site goes from 2.59 to 2.70 Å with Pt on Ge's site (1 Ge and 5 Pt, which end at 2.36 to 2.84 Å) and from 2.59 to 2.65 Å with Ge on Pt's site (1 Pt and 5 Ge, which end at 2.36 to 2.93 Å).", "A learned potential (PET-OMat) gave DFT its first guesses, and found no other low minimum by pushing the atoms around this pair, leaving aside any in which it goes back. Also relaxed: Ge–Pt (2.68 Å), 0.30 eV higher; Ge–Pt (2.65 Å), 0.32 eV higher; Ge–Pt (2.53 Å), 0.35 eV higher. That comparison is only on the relaxation's coarser k-points."]}, "run_times": {"this_property": ["The learned potential PET-OMat, relaxations of a supercell with an antisite pair (64 atoms, 4 defect positions): 38 s on 16 vCPUs (AMD EPYC).", "r²SCAN relaxation in a fixed cell, 5 runs (64 atoms, 16 k-points): from 69 s (4 steps) to 2.7 min (8 steps) on 16 vCPUs (AMD EPYC), summing to 8.5 min.", "r²SCAN single point, 9 runs (64 atoms): from 88 s (16 k-points, spin-polarised) to 4.3 min (5×5×5 k-mesh) on 16 vCPUs, summing to 21 min.", "r²SCAN single point, 2 runs (8 atoms): 8 s (128 k-points) and 26 s (1,000 k-points) on 4 vCPUs (AMD EPYC).", "Together these used 8.2 vCPU-hours.", "Its runs, timed or not, include those on the perfect crystal."]}}